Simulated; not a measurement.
{"formula": "VCr5Mn6", "space_group": "Cmmm", "property": "magnetic ground state among collinear orders", "method": {"name": "r²SCAN", "program": "dft", "known_error": "On metals of V to Ni other than oxides and halides in our tests, it told rightly whether a magnet has a net moment or is an antiferromagnet in 82 of 96, made strong magnets' net moments 14% too large on average, and gave moments to 13 of 22 that have no magnetic order. Its competing phases and elements may have used any of our builds. Put on one zero, their energies agreed within 0.13 meV per atom in nine of ten, but about one magnetic run in fifty ended in another state."}, "notes": ["The moments are spins alone, and a site's is that within a sphere whose radius is about 0.4 of its atom's shortest bond.", "A label such as Cr1 counts that element's sites, in the structure's order.", "The polarisation is averaged over about 0.1 eV.", "Moments that are too large can reverse the polarisation's sign, as they do in iron.", "r²SCAN puts the magnetic metals Cr, Fe and Co too low in energy beside many of their compounds, so one that has been made can seem unstable, most of all where that element is among its competing phases.", "In our tests r²SCAN made most magnetic metals' net moments too large, a few by over half. A weak moment can be several times too large, and even a large one may not be real.", "r²SCAN's large moments on Cr or Mn made several metals' volumes over 5% too large in our tests."], "caution": "Some of these results are doubtful; see the notes after them.", "values": {"magnetic_order": "ferrimagnetic", "kind_of_order_is_decided_in_this_method": true, "net_moment_μB_per_formula_unit": 4.18, "magnetisation_T": 0.29, "site_moments_μB": {"V": -2.02, "Cr1": -2.9, "Cr2": -2.86, "Cr3": -2.93, "Mn1": 3.59, "Mn2": 3.62}, "spin_polarisation_at_fermi_level_percent": 25, "list_of_orders": [{"order": "the ground state's order (spins opposed in all of the Mn2–V pairs at 2.62 Å, all of the Cr1–Mn2 pairs at 2.62 Å, all of the Cr2–Mn2 pairs at 2.63 Å and all of the Cr3–Mn2 pairs at 2.64 Å)", "energy_meV_per_magnetic_atom": 0}, {"order": "spins opposed in all of the Mn2–V pairs at 2.62 Å, all of the Cr1–Mn2 pairs at 2.62 Å, all of the Cr2–Mn2 pairs at 2.63 Å and half of the Cr3–Mn2 pairs at 2.64 Å", "energy_meV_per_magnetic_atom": 80}, {"order": "spins opposed in all of the Mn2–V pairs at 2.62 Å, none of the Cr1–Mn2 pairs at 2.62 Å, all of the Cr2–Mn2 pairs at 2.63 Å and all of the Cr3–Mn2 pairs at 2.64 Å", "energy_meV_per_magnetic_atom": 85}]}, "structure": {"cell": {"a": 4.289, "b": 12.87, "c": 6.093}, "sites": [["V", "2a", 0, 0, 0], ["Cr", "2d", 0, 0, 0.5], ["Cr", "4i", 0, 0.3319, 0], ["Cr", "4j", 0, 0.3333, 0.5], ["Mn", "4l", 0, 0.5, 0.2476], ["Mn", "8n", 0, 0.1657, 0.2488]], "relaxed_in": "r²SCAN", "starting_structure": "a calculated one from the Alexandria database"}, "ground_state": {"method": "r²SCAN", "program": "dft", "energy_above_hull_meV_per_atom": 2}, "notes_on_the_results": {"notes": ["By their coarse meshes of k-points, the list's energies can be several meV off.", "Spins are opposed in all of the Mn2–V pairs at 2.62 Å and in all of the Mn1–V pairs at 2.62 Å.", "This is the lowest state found from 73 collinear starts. The list's distances and energies, per V or Cr or Mn atom, are from rougher runs with fewer k-points, on the structure relaxed from parallel spins. Some spins of a parallel start turned over by themselves, so there is no relaxed parallel state to compare with. The list leaves out further states, from +87 up."]}}